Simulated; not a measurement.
{"formula": "Sr6MgZn5", "space_group": "Cmmm", "property": "relaxed structure and formation energy", "method": {"name": "r²SCAN", "program": "dft", "known_error": "On alloys and other crystals with few anions or none in our tests, it missed measured formation enthalpies by 0.05 eV per atom and volumes by 1.5% on average. Its competing phases and elements may have used any of our builds. Put on one zero, their energies agreed within 0.13 meV per atom in nine of ten, but about one magnetic run in fifty ended in another state."}, "notes": ["A learned potential took the relaxation's first steps, and DFT finished it. No distortion of lower symmetry was looked for, except any that an order of spins or orbitals brings, so the crystal may be unstable against one.", "The hull is built from a list of measured and predicted phases of these elements, in the same method. Most of those were relaxed by a learned potential and then loosely by DFT, which in a few left the potential's cell as it was.", "The states at the Fermi level are averaged over about 0.1 eV.", "A label such as Sr1 counts that element's sites, in the structure's order.", "The formation energy is relative to fcc Sr (ferromagnetic in r²SCAN, unlike the real metal; the moments lower that metal by about 8 meV per Sr atom), hcp Mg and hcp Zn.", "Our list of phases has no other structure of this formula, so none was compared."], "values": {"formation_energy_eV_per_atom": -0.132, "energy_above_hull_meV_per_atom": 49, "cohesive_energy_eV_per_atom": 1.78, "band_gap_eV": 0.0, "states_at_fermi_level_per_eV_per_atom": 0.7, "unenhanced_sommerfeld_coefficient_mJ_per_K2_per_mol_of_atoms": 1.66, "density_g_per_cm3": 3.99, "volume_Å3_per_atom": 30.43, "magnetic_order": "none", "dimensions_of_bonding": 3, "is_polar": false, "nearest_neighbours_Å": {"Sr–Zn": 3.33, "Sr–Mg": 3.47}, "neighbours": {"Sr1": "6 Zn (2 at 3.33, 2 at 3.34 and 2 at 3.35 Å), 2 Mg at 3.47 Å and 5 Sr (1 at 3.74 and 4 at 3.98 Å)", "Sr2": "7 Zn at 3.33 to 3.52 Å, 1 Mg at 3.49 Å and 6 Sr at 3.82 to 4.02 Å", "Mg": "8 Sr (4 at 3.47 and 4 at 3.49 Å)", "Zn1": "8 Sr (4 at 3.34 and 4 at 3.45 Å)", "Zn2": "8 Sr (2 at 3.33, 4 at 3.43 and 2 at 3.52 Å)", "Zn3": "8 Sr (2 at 3.33, 2 at 3.35 and 4 at 3.38 Å) [cube]"}, "shortest_distances_of_other_pairs_Å": {"Mg–Zn": 3.8, "Zn–Zn": 3.92}, "lowest_mixture_of_other_formulas": [{"formula": "SrZn", "space_group": "Pnma", "share_of_atoms": 0.833, "formation_energy_eV_per_atom": -0.201, "structure_is_from": "the Materials Project"}, {"formula": "SrMg2", "space_group": "P6_3/mmc", "share_of_atoms": 0.125, "formation_energy_eV_per_atom": -0.111, "structure_is_from": "the Materials Project"}, {"formula": "Sr", "share_of_atoms": 0.042}], "energy_above_that_mixture_meV_per_atom": 49}, "structure": {"cell": {"a": 5.544, "b": 16.673, "c": 7.902}, "sites": [["Sr", "4k", 0, 0, 0.2634], ["Sr", "8n", 0, 0.3288, 0.2543], ["Mg", "2b", 0.5, 0, 0], ["Zn", "2c", 0.5, 0, 0.5], ["Zn", "4i", 0, 0.1556, 0], ["Zn", "4j", 0, 0.1667, 0.5]], "relaxed_in": "r²SCAN", "before_relaxation": {"source": "a calculated one from the Alexandria database", "space_group": "Cmmm", "cell": {"a": 5.584, "b": 16.772, "c": 7.904}, "sites": [["Sr", "4k", 0, 0, 0.2611], ["Sr", "8n", 0, 0.3293, 0.2538], ["Mg", "2b", 0.5, 0, 0], ["Zn", "2c", 0.5, 0, 0.5], ["Zn", "4i", 0, 0.158, 0], ["Zn", "4j", 0, 0.1662, 0.5]]}}, "notes_on_the_results": {"notes": ["The relaxed crystal is itself among the listed phases, one from Alexandria.", "No lower state came from starting with parallel or opposed spins."]}, "run_times": {"relaxation_and_ground_state": ["The learned potential PET-MAD, first guess at the structure, which DFT may not use (12 atoms): 14 s on 4 vCPUs (AMD EPYC).", "r²SCAN single point, 2 runs (12 atoms): 12 s (120 k-points, light settings) and 44 s (24 k-points, spin-polarised) on 4 vCPUs (AMD EPYC).", "r²SCAN single point, 9 runs (12 atoms): from 8 s to 14 s (both of those: 120 k-points, spin-polarised, light settings) on 16 vCPUs (AMD EPYC), summing to 93 s.", "r²SCAN relaxation, 2 runs (12 atoms, 4 steps): 15 s (120 k-points) and 19 s (300 k-points) on 16 vCPUs (AMD EPYC).", "r²SCAN single point with band energies (12 atoms, 144 k-points, bands at 124 k-points): 15 s on 16 vCPUs (AMD EPYC).", "Together these used 43 vCPU-minutes."]}}